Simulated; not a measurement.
{"series": "Knocking H, kicked with any ligands of its own, off Si₀.₅Ge₀.₅(100)-(2×1), with one H on each dimer atom, along the normal, after a modification (4 in the cell, or 3.3 per nm²)", "what_changes": "the modifier, and with it the site", "about": "These values are gathered from the members' own records, and the series may have further members that aren't given here. A pair of members is compared in the methods that have both. The methods disagree on it if two put it in opposite orders, each by more than any stated margin, and it's otherwise too close to tell if one is within that margin. Signs are counted likewise. A percentage is null where the mean size is within the margin. Agreement between methods doesn't show that they're right.", "quantities": [{"quantity": "the least kick that takes it off, in eV", "methods_and_checks": ["Molecular dynamics in r²SCAN in VASP, on few k-points, with each threshold found to within 3%. Where surfaces are compared, each has one site, chosen for its few bonds to the host, and beside a foreign atom if any is. It needn't be the easiest site. A group's atoms all get the same velocity, and the threshold for a recoil of just one of them could be quite different. A sample was searched again in other functionals. Three thresholds in r²SCAN were checked against electron-beam damage. A threshold's largest part is the energy to free an atom, which was checked by 24 elements' cohesive energies, without zero-point or spin–orbit terms. In r²SCAN those are a mean of 0.36 eV (6%) off, and the differences between elements 0.51 eV (25%), of which 94% have the right sign. The three thresholds meet the marks that were set beforehand, and those differences miss theirs, of 20%. Neither check has a surface of this sort, so it's unchecked."], "members": [{"member": "added HCl: H from atom 73, with 1 bond to Ge", "r²SCAN": 3.25}, {"member": "added HF: H from atom 83, with 1 bond to Ge", "r²SCAN": 3.27}]}, {"quantity": "the frozen removal energy, in eV", "methods_and_checks": ["In VASP, on few k-points. The energy to take the kicked atoms far away with every atom frozen, theirs and the slab's, as single points on the r²SCAN structure. The slab and the free atoms are each neutral, and each the lowest that a few starting spins led to. The other methods start from r²SCAN's electronic states, and only rVV10 has long-range dispersion. Nothing relaxes, so it's more than a desorption energy. It can't be measured."], "members": [{"member": "added HCl: H from atom 73, with 1 bond to Ge", "r²SCAN": 3.18, "r²SCAN+rVV10": 3.2, "PBEsol": 3.18, "RPBE": 2.96, "HSE06": 3.16}, {"member": "added HF: H from atom 83, with 1 bond to Ge", "r²SCAN": 3.19, "r²SCAN+rVV10": 3.21, "PBEsol": 3.19, "RPBE": 2.97, "HSE06": 3.17}], "agreement": {"margin": 0.1, "all methods": {"on_each_member's_sign": {"agree": 2, "disagree": 0}, "on_each_pair's_order": {"agree": 0, "disagree": 0, "too_close_to_tell": 1}}, "r²SCAN+rVV10 against r²SCAN": {"on_each_member's_sign": {"agree": 2, "disagree": 0}, "on_each_pair's_order": {"agree": 0, "disagree": 0, "too_close_to_tell": 1}, "mean_difference": 0.02, "mean_absolute_difference_as_percent_of_the_mean_size": 0.6, "mean_absolute_difference_in_changes_between_members_as_percent_of_their_mean_size": null}, "PBEsol against r²SCAN": {"on_each_member's_sign": {"agree": 2, "disagree": 0}, "on_each_pair's_order": {"agree": 0, "disagree": 0, "too_close_to_tell": 1}, "mean_difference": 0.0, "mean_absolute_difference_as_percent_of_the_mean_size": 0.0, "mean_absolute_difference_in_changes_between_members_as_percent_of_their_mean_size": null}, "RPBE against r²SCAN": {"on_each_member's_sign": {"agree": 2, "disagree": 0}, "on_each_pair's_order": {"agree": 0, "disagree": 0, "too_close_to_tell": 1}, "mean_difference": -0.22, "mean_absolute_difference_as_percent_of_the_mean_size": 6.9, "mean_absolute_difference_in_changes_between_members_as_percent_of_their_mean_size": null}, "HSE06 against r²SCAN": {"on_each_member's_sign": {"agree": 2, "disagree": 0}, "on_each_pair's_order": {"agree": 0, "disagree": 0, "too_close_to_tell": 1}, "mean_difference": -0.02, "mean_absolute_difference_as_percent_of_the_mean_size": 0.6, "mean_absolute_difference_in_changes_between_members_as_percent_of_their_mean_size": null}}}]}